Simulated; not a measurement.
{"formula": "KPmSe2", "space_group": "R-3m", "property": "refractive index and optical absorption", "method": {"name": "r²SCAN+rVV10 by independent particles, moved to HSE06's gap, without excitons, local fields, phonons or spin–orbit coupling", "program": "our DFT code", "known_error": "We have no test with 4f electrons held in the core, and in our tests on 54 other crystals with direct gaps over 1.2 eV, it missed the refractive index measured below the gap by 3% on average."}, "notes": ["The 4f electrons of Pm are held in the core, so every transition from or to them is missing, and the real crystal can absorb light below these onsets.", "The onsets share the error of HSE06's gap. In our tests on six semiconductors with 4f electrons in the core, HSE06's gap was narrower than the measured one, mostly an edge of absorption, by 0.35 eV on average and by up to 0.6.", "Coordinates of k are in the reciprocal axes of the conventional cell.", "The remaining notes are on the crystal's structure and ground state.", "Pm is calculated as trivalent, with its 4f electrons held in the core, so their moment and levels are left out. Its PAW file is pslibrary's, regenerated with an added f projector that was set by agreement with VASP.", "The gap in r²SCAN+rVV10 is usually too narrow, but the 4f levels that are left out, above all Pr's and Tb's, can really lie inside a wide gap, and make the real one narrower still."], "structure": {"cell": {"a": 4.281, "c": 22.702}, "sites": [["K", "3a", 0, 0, 0], ["Pm", "3b", 0, 0, 0.5], ["Se", "6c", 0, 0, 0.2377]], "relaxed_in": "r²SCAN+rVV10", "starting_structure": "a calculated one from the Alexandria database"}, "values": {"refractive_index_at_long_wavelengths": 2.29, "electronic_permittivity": 5.24, "refractive_index_at_589_nm": 2.45, "refractive_index_at_589_nm_by_polarisation": {"across c": 2.51, "along c": 2.32}, "birefringence_at_long_wavelengths": 0.136, "birefringence_at_589_nm": 0.189, "abbe_number": 10, "onset_of_direct_absorption_at_1_per_μm_eV": 3.32, "onset_above_band_gap_eV": 0.69, "onset_of_direct_absorption_at_10_per_μm_eV": 3.43, "direct_absorption_at_589_nm_per_μm": 0, "efficiency_of_an_ideal_solar_cell_0.5_μm_thick_by_direct_absorption_percent": 1.6}, "ground_state": {"method": "r²SCAN+rVV10", "program": "our DFT code", "energy_above_hull_meV_per_atom": 0, "magnetic_order_without_4f_moments": "none"}, "notes_on_the_results": {"notes": ["Every transition is moved up by 0.54 eV, which makes the least direct gap 3.32 eV, as in HSE06. The band gap in HSE06 is 2.63 eV, and without phonons nothing is absorbed between the two.", "The transition across r²SCAN+rVV10's least direct gap, at the zone-boundary point k = (0, 0.5, 1), is allowed: its Kane energy 2|p|²/m is 2.12 eV, as a mean over polarisations (3.2 across c and 0.00 along c). Another strong transition lies only 0.10 eV higher, and isn't counted.", "The polarisations' onsets lie close together: their spread, from where one reaches 1 per μm to where all do, is 0.07 eV.", "Up to 10 eV, the mean ε₂, smoothed by 0.1 eV, has peaks of 8.8 at 3.9 eV, 9.0 at 6.8 eV and 8.0 at 7.4 eV.", "Sunlight (AM1.5G) offers 4.7 mA/cm² above the band gap of 2.63 eV, of which a film 500 nm thick on a mirror, with no reflection at its front, absorbs 0.8 by direct transitions. With only the radiative loss of a perfect absorber with that gap, a film's efficiency would be 1.6%. With so indirect a gap a real film also absorbs with a phonon's help, as silicon does, and could be far more efficient."]}, "run_times": {"this_property": ["Our DFT code, HSE06 single point with band energies (4 atoms, 81 k-points, bands at 3 k-points): 27 s on 16 vCPUs (Intel Xeon).", "Our DFT code, r²SCAN+rVV10 single point with independent-particle optics (4 atoms, 196 k-points, 53 bands, k·p interpolation between the k-points): 34 s on 4 vCPUs (Intel Xeon).", "Our DFT code, r²SCAN+rVV10 single point with independent-particle optics (4 atoms, 196 k-points, 1 k-point for the optics, 15 empty bands): 20 s on 4 vCPUs (Intel Xeon).", "Together these used 11 vCPU-minutes."]}}